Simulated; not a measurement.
{"formula": "ZnSb", "space_group": "Pbca", "property": "the gap and the moments in a hybrid functional", "method": {"name": "a hybrid functional, starting from the crystal as relaxed in r²SCAN", "program": "dft", "settings": {"hybrid": "PBE0"}, "run_in": "PBE0", "as_run": ["The DFT code calculated the crystal as relaxed in r²SCAN, with no atom moved, in PBE0, which has 25% exact exchange at every range, with the rest of exchange and correlation from PBE."], "in_general": "Bands and any moments are made self-consistent in the hybrid from the ground state's magnetic order, with atoms held and without spin–orbit coupling. The less a crystal screens, the more exact exchange it needs. In our tests against 125 nonmagnetic solids' measured gaps, HSE06 was mostly nearer where PBE0 gave under 5 eV, which averaged 0.5 too wide. PBE0 was nearer above. Beyond 6.5 eV both fell short. The DFT code gives the levels and the moments, and our own scripts find the band edges among them."}, "notes": ["The DFT code calculated the crystal as relaxed in r²SCAN, with no atom moved, in PBE0, which has 25% exact exchange at every range, with the rest of exchange and correlation from PBE."], "values": {"band_gap_by_PBE0_in_eV": 1.11}, "structure": {"cell": {"a": 6.22, "b": 7.729, "c": 8.138}, "sites": [["Zn", "8c", 0.0366, 0.1041, 0.1269], ["Sb", "8c", 0.1416, 0.5832, 0.8914]], "relaxed_in": "r²SCAN", "starting_structure": "a measured one from the Crystallography Open Database"}, "notes_on_the_results": {"notes": ["Band gap (PBE0): 1.11 eV, indirect, from a point near k = (0.43, 0, 0) to a point near k = (0.27, 0.24, 0.12). At their nearest, the two edges' k-points lie 0.27 Å⁻¹ apart. The least direct gap is 1.44 eV, at a point near k = (0.47, 0, 0). r²SCAN's own gap is 0.36 eV, and its least direct gap is 0.66 eV. Here k is in the reciprocal axes of the conventional cell."]}, "run_times": {"this_calculation": ["PBE0 single point (16 atoms, 54 k-points): 2.0 min on 16 vCPUs (AMD EPYC).", "PBE0 single point with band energies (16 atoms, 54 k-points, bands at 10 k-points): 10 min on 16 vCPUs (AMD EPYC).", "Together these used 3.2 vCPU-hours."]}}